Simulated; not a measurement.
{"formula": "CaZn2", "space_group": "Imma", "property": "relaxed structure and ground state", "method": {"name": "PBE+D3", "program": "dft", "in_general": "The crystal is relaxed with density functional theory in a plane-wave PAW code, using PBE+D3, with spin. That is PBE, a GGA functional, with the D3(BJ) correction for dispersion forces. DFT starts from a learned potential's guess (PET-MAD or PET-OMat) where that lies near the starting structure, and from the starting structure too where the guess goes far. A few collinear magnetic orders are tried wherever a moment survives, and the relaxation keeps the starting symmetry unless such an order lowers it. All this is at 0 K, for perfectly ordered crystals, without zero-point energy, spin–orbit coupling or a Hubbard U."}, "values": {"volume_Å3_per_atom": 20.12, "density_g_per_cm3": 4.7, "formation_energy_eV_per_atom": -0.294, "band_gap_eV": 0.0, "magnetic_order": "none"}, "structure": {"cell": {"a": 4.516, "b": 7.221, "c": 7.402}, "sites": [["Ca", "4e", 0, 0.25, 0.0527], ["Zn", "8h", 0, 0.0619, 0.6636]], "relaxed_in": "PBE+D3", "starting_structure": "a calculated one from the Materials Project", "before_relaxation": {"space_group": "Imma", "cell": {"a": 4.549, "b": 7.343, "c": 7.431}, "sites": [["Ca", "4e", 0, 0.25, 0.0527], ["Zn", "8h", 0, 0.0642, 0.6635]]}}, "notes_on_the_results": {"notes": ["Relaxed CaZn₂: space group Imma, 6 atoms in the primitive cell, 20.12 Å³ per atom, 4.70 g/cm³", "Neighbours: Ca has 12 Zn (6 at 3.08, 2 at 3.18 and 4 at 3.29 Å) and 4 Ca at 3.69 Å. Zn has 4 Zn (1 at 2.58, 2 at 2.60 and 1 at 2.72 Å) and 6 Ca (3 at 3.08, 1 at 3.18 and 2 at 3.29 Å).", "Formation energy: −0.294 eV per atom, from fcc Ca (space group Fm-3m) and hcp Zn (space group P6_3/mmc).", "Magnetism: no moments. No lower state came from starting with parallel or opposed spins.", "Band gap (PBE+D3): none, so it is a metal. The density of states at the Fermi level, averaged over about 0.1 eV, is 0.50 per eV per atom."]}, "run_times": {"this_calculation": ["PBE+D3 single point, 11 runs: from 5 s (6 atoms, 75 k-points, spin-polarised) to 13 s (12 atoms, 144 k-points, spin-polarised, light settings) on 4 vCPUs (AMD EPYC), summing to 92 s.", "PBE+D3 relaxation (6 atoms, 320 k-points, 5 steps): 6 s on 4 vCPUs (AMD EPYC).", "PBE+D3 relaxation (6 atoms, 768 k-points, 4 steps): 6 s on 16 vCPUs (AMD EPYC).", "PBE+D3 single point with band energies (6 atoms, 360 k-points, bands at 317 k-points): 9 s on 4 vCPUs (AMD EPYC).", "s-dftd3, D3 dispersion energies at several volumes (6 atoms): 1 s on 4 vCPUs (Intel Xeon).", "Together these used 8.8 vCPU-minutes."]}}